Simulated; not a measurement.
{"formula": "Ag3AuSeS", "space_group": "I2_13", "property": "point defect", "of": {"defect": "F on S's site"}, "method": {"name": "r²SCAN supercell at one k-point, searched from several starting structures in PBEsol, corrected for its size, and set against HSE06's band edges", "program": "VASP 6.6.1, with our DFT code for the band edges and the permittivity, and pydefect 0.10.1 for the correction"}, "notes": ["Charges from +1 to −1 were calculated, in a supercell of 48 atoms whose images lie 9.9 Å apart. There, at one mean-value k-point, away from Γ, VASP relaxed twelve defect structures with PBEsol, and then, with r²SCAN, the best at each charge that the defect held. A relaxation stops, often at its first step in the second functional, once it is predicted to gain under 4 meV more in the first or 8 meV in the second, and that gain is counted. One that runs out of steps may have up to 50 meV left. The size correction (after Kumagai and Oba) uses a static permittivity of 21, from our DFT code's perturbation theory with r²SCAN. That functional gives this crystal a direct gap of only 0.49 eV, so the permittivity is a rough one, from a coarse k-mesh that avoids the points of high symmetry.", "Only the nearest neighbours are listed, so longer bonds may be left out.", "The remaining notes are on the crystal's structure and ground state.", "r²SCAN puts Cu's and Ag's filled d levels too high, so such a compound's gap is typically 0.6 to 1.1 eV too narrow, and can close."], "caution": "Some of these results are doubtful; see the notes after them.", "structure": {"cell": {"a": 9.905}, "sites": [["Ag", "12b", 0.3694, 0, 0.25], ["Ag", "12b", 0.8633, 0, 0.25], ["Au", "8a", 0.1245, 0.1245, 0.1245], ["Se", "8a", 0.4808, 0.4808, 0.4808], ["S", "8a", 0.2622, 0.2622, 0.2622]], "relaxed_in": "r²SCAN", "starting_structure": "a calculated one from the Materials Project"}, "values": {"stable_charges": null, "transition_levels": null, "formation_energy_with_fermi_level_at_valence_band_top_eV": null, "formation_energy_with_fermi_level_in_mid_gap_eV": null}, "ground_state": {"method": "r²SCAN", "program": "our DFT code", "energy_above_hull_meV_per_atom": 5, "magnetic_order": "none"}, "notes_on_the_results": {"notes": ["The band edges are HSE06's, by our DFT code, 1.0 eV apart. Aligned by the mean electrostatic potential, HSE06's valence-band top lies 0.42 eV below r²SCAN's, and its conduction-band bottom 0.12 eV above r²SCAN's, whose gap is 0.47 eV with the supercell's settings. These values leave out spin–orbit coupling, which widens the ground state's gap by 0.02 eV. Unless it is said below, a deep level stays put while those edges move, so its depth changes by that edge's shift.", "The defect's levels aren't settled, since at a charge of −1 the whole cell rearranged. Started from the same rearrangement, the perfect supercell gains nothing that matters in PBEsol, so the rearrangement is the defect's own, and reaches too far for this cell.", "The study goes on without counting those runs of the defect, so none of the numbers below is settled. As the Fermi level rises through the gap, the defect's charge goes from +1 to −1. (+1/−1) lies 0.81 eV above the valence-band top and 0.20 eV below the conduction-band bottom. It takes more than one electron at once (negative U), and there the charge 0 lies 0.19 eV higher by a hydrogen-like estimate.", "At a charge of +1, it has 1 Au at 2.17 Å and 4 Ag at 2.61 to 2.72 Å, where S had 1 Au at 2.36 Å and 6 Ag at 2.67 to 2.81 Å (of which 2 Ag are now 2.90 to 2.99 Å away), and lies 0.4 Å off the site. At a charge of −1, it has 6 Ag at 2.54 to 2.76 Å and 1 Se at 2.86 Å, where S had 1 Au at 2.36 Å and 6 Ag at 2.67 to 2.81 Å (of which 1 Au is now 3.78 Å away), and lies 0.9 Å off the site, and 3 Ag atoms have moved 0.7 to 0.8 Å towards the defect's site.", "Formation energy, not settled: 0.89 eV with the Fermi level in mid-gap (0.39 eV at the valence-band top and 1.00 eV at the conduction-band bottom), under the conditions of growth that favour the defect most, with chemical potentials, counted from the elements at 0 K, of −2.37 eV for F and −0.20 eV for S, in equilibrium with solid Ag₂S from the Materials Project and solid Ag₂F from the Materials Project. These energies put the crystal 5 meV per atom above its competing phases of other formulas, which is within the functional's error, so it is taken as level with them, which narrows the chemical potentials' range or fixes them.", "At a charge of −1 at least one starting structure didn't settle, or rearranged the whole cell, and is left out.", "These further numbers aren't settled. Another state at a charge of −1 isn't counted, since the whole cell rearranged. If it is counted, then by r²SCAN's own states, at +1, 0 and −1, (+1/−1) lies 0.22 eV below the conduction-band bottom."], "on_the_method": {"known_error": "Twenty donors' levels were 0.15 eV from measured ones on average, but the seven deeper than 0.1 eV were 0.4 off and the worst 1.4; formation energies were 0.5 eV off for Schottky and Frenkel pairs, nearly all in halides, and a like calculation of neutral oxygen vacancies was 0.8 eV off."}}, "run_times": {"this_property": ["Our DFT code, HSE06 single point with band energies (24 atoms, 32 k-points, bands at 1 k-point): 2.5 min on 32 vCPUs (Intel Xeon).", "Our DFT code, r²SCAN single point with band energies (24 atoms, 32 k-points, bands at 4 k-points): 40 s on 4 vCPUs (Intel Xeon).", "Our DFT code, r²SCAN DFPT permittivity and Born charges with their ground state (24 atoms, 3×3×3 k-mesh): 20 min on 16 vCPUs (Intel Xeon).", "Our DFT code, r²SCAN DFPT Γ-point phonons with their ground state (24 atoms, 3×3×3 k-mesh): 68 min on 16 vCPUs (AMD EPYC).", "pydefect, finite-size charge corrections, 12 runs: 2 to 3 s each on 4 vCPUs (AMD EPYC), summing to 25 s.", "Its runs, timed or not, include those on the perfect crystal, and any on an element, but not those behind its hull of competing phases."]}}